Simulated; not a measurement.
{"formula": "Sc4RuZnGa2", "space_group": "R-3m", "property": "Bader charges", "method": {"name": "r²SCAN, with Bader's analysis of the density", "program": "our DFT code", "known_error": "In our tests on over 100 crystals, our DFT code's and VASP's mean charges of an element differed by 0.01 e in the median, and by about 0.3 e at most, in perchlorates, where our DFT code's match a calculation with all the electrons."}, "notes": ["A Bader charge is not an oxidation state: in a salt it's usually smaller, and in an alloy it also counts how the atoms share the space.", "Our own script averages the atoms' charges, and gives any maximum of the density on a bond between two like atoms of a non-metal or metalloid to those atoms.", "Electrons between the atoms, as in an electride, count as an atom's unless the density has a maximum there."], "structure": {"cell": {"a": 4.662, "c": 22.783}, "sites": [["Sc", "6c", 0, 0, 0.1222], ["Sc", "6c", 0, 0, 0.373], ["Ru", "3a", 0, 0, 0], ["Zn", "3b", 0, 0, 0.5], ["Ga", "6c", 0, 0, 0.2494]], "relaxed_in": "r²SCAN", "starting_structure": "a calculated one from the Alexandria database"}, "values": {"mean_charges_e": {"Sc": 1.46, "Ru": -1.95, "Zn": -1.16, "Ga": -1.36}, "mean_basin_volumes_Å3": {"Sc": 11.4, "Ru": 27.0, "Zn": 22.4, "Ga": 23.9}}, "ground_state": {"method": "r²SCAN", "program": "our DFT code", "energy_above_hull_meV_per_atom": 7, "magnetic_order": "none"}, "run_times": {"this_property": ["Our DFT code, r²SCAN single point with Bader charges (8 atoms, 784 k-points): 26 s on 4 vCPUs (AMD EPYC)."]}}